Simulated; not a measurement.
{"formula": "Ba3SrPt", "space_group": "C2/m", "property": "electric field gradients and quadrupole couplings", "method": {"name": "r²SCAN+rVV10", "program": "dft", "known_error": "These runs use the DFT code's usual PAW data, as the ground state did."}, "notes": ["The gradients are for atoms at rest. Vzz is the tensor's principal value of largest size. A coupling is the size of eQVzz/h, for the isotope's tabulated quadrupole moment Q (Stone, IAEA, INDC(NDS)-0833, 2021). A site's number counts its element's sites in the structure's order.", "Spin–orbit coupling is left out, which can move the gradients at and beside Pt. In our tests it moved some heavy elements' by next to nothing, and Bi's in Bi₂Se₃ by over half.", "The gradients are those of the magnetic state, whose order, uneven filling of the orbitals or slight distortion can give a site a gradient or an asymmetry that the structure's symmetry forbids. Where it makes a site's atoms differ, the largest is given. An NQR line leaves out the hyperfine field of that order, which would split it.", "The remaining notes are on the crystal's structure and ground state.", "r²SCAN+rVV10 can give a metal moments that are too large, or that the real one lacks, and can choose the wrong order."], "caution": "Some of these results are doubtful; see the notes after them.", "values": {"sites": {"Ba1": {"Vzz_1e21_V_per_m2": -1.9, "asymmetry": 0.11, "isotope": "137Ba", "quadrupole_coupling_size_MHz": 10.8, "highest_NQR_line_MHz": 5.43}, "Ba2": {"Vzz_1e21_V_per_m2": 3.33, "asymmetry": 0.56, "isotope": "137Ba", "quadrupole_coupling_size_MHz": 19.0, "highest_NQR_line_MHz": 9.97}, "Sr": {"Vzz_1e21_V_per_m2": -3.79, "asymmetry": 0.01, "isotope": "87Sr", "quadrupole_coupling_size_MHz": 28.0, "highest_NQR_line_MHz": 4.66}, "Pt1": {"Vzz_1e21_V_per_m2": -8.36, "asymmetry": 0.37, "Vzz_axis": "at 90° to its shortest bond (to Ba)"}, "Pt2": {"Vzz_1e21_V_per_m2": -10.3, "asymmetry": 0.45, "Vzz_axis": "at 21° to its shortest bond (to Sr)"}}}, "structure": {"cell": {"a": 15.127, "b": 9.167, "c": 7.597, "beta": 105.23}, "sites": [["Ba", "4i", 0.1319, 0, 0.7563], ["Ba", "8j", 0.1127, 0.252, 0.2314], ["Sr", "4i", 0.3749, 0, 0.2504], ["Pt", "2a", 0, 0, 0], ["Pt", "2b", 0, 0.5, 0]], "relaxed_in": "r²SCAN+rVV10", "starting_structure": "a calculated one from the Alexandria database"}, "ground_state": {"method": "r²SCAN+rVV10", "program": "dft", "energy_above_hull_meV_per_atom": 0, "magnetic_order": "ferromagnetic", "kind_of_order_is_decided_in_this_method": false}, "notes_on_the_results": {"notes": ["By Löwdin's projections in the DFT code, Pt1's d orbitals hold 9.15 electrons, and dxy + dx²−y² − (dxz + dyz)/2 − dz² is −0.02, with z along the axis of Vzz; Pt2's d orbitals hold 9.17 electrons, and dxy + dx²−y² − (dxz + dyz)/2 − dz² is 0.00, with z along the axis of Vzz. These counts move charge from anions to cations, so they compare only between sites with like neighbours, and to about 0.03 electron. A positive imbalance makes Vzz more positive, but uneven p orbitals, which aren't counted, often outweigh it.", "The gradient at Pt1 and Pt2 is what is left of large parts that cancel.", "At Ba1, Ba2 and Sr, a coarser mesh of k-points may change the gradient by up to a quarter, or by 0.04 × 10²¹ V/m² where it is small.", "We haven't compared a gradient at Pt1 and Pt2 with measurement, so the known error doesn't cover it.", "The remaining notes are on the crystal's structure and ground state.", "The crystal's relaxation moved far from the starting structure.", "The magnetic order is undecided, since no order with opposed spins was tried."]}, "run_times": {"this_property": ["r²SCAN+rVV10 single point with electric field gradients (10 atoms, 891 k-points, spin-polarised): 11 min on 16 vCPUs (Intel Xeon).", "r²SCAN+rVV10 single point with electric field gradients on a coarser k-mesh as a check (10 atoms, 432 k-points, spin-polarised): 5.8 min on 16 vCPUs (Intel Xeon).", "r²SCAN+rVV10 single point (10 atoms, 168 k-points, spin-polarised): 2.2 min on 16 vCPUs (AMD EPYC).", "Together these used 5.2 vCPU-hours."]}}